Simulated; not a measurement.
{"formula": "CoRu2Ir9", "space_group": "P4/mmm", "property": "relaxed structure and formation energy", "method": {"name": "r²SCAN", "program": "dft", "known_error": "On magnetic metals in our tests, it missed measured formation enthalpies by 0.08 eV per atom and volumes by 2% on average. Its competing phases and elements may have used any of our builds. Put on one zero, their energies agreed within 0.13 meV per atom in nine of ten, but about one magnetic run in fifty ended in another state."}, "notes": ["A learned potential took the relaxation's first steps, and DFT finished it. No distortion of lower symmetry was looked for, except any that an order of spins or orbitals brings, so the crystal may be unstable against one.", "The values with spin–orbit coupling rest on a further run, with no atom moved and the spins started along c. All the others leave it out.", "The hull is built from a list of measured and predicted phases of these elements, in the same method. Most of those were relaxed by a learned potential and then loosely by DFT, which in a few left the potential's cell as it was.", "In our tests the cohesive energies of 22 transition metals missed by 0.4 eV per atom on average, and a compound carries its elements' errors in proportion.", "The states at the Fermi level are averaged over about 0.1 eV.", "A label such as Ir1 counts that element's sites, in the structure's order.", "The formation energy is relative to ferromagnetic fcc Co (lower in r²SCAN than its usual form), hcp Ru and fcc Ir.", "Our list of phases has no other structure of this formula, so none was compared.", "r²SCAN puts the magnetic metals Cr, Fe and Co too low in energy beside many of their compounds, so one that has been made can seem unstable, most of all where that element is among its competing phases. In our tests, the formation energies of CoSb, Co₂P, Zr₂Co, HfCo₂, FeGe, FeSi and Cr₃Si lay about 0.1 to 0.2 eV per atom above measured ones, but those of Pt's alloys with Cr or Fe (CrPt₃, FePt, FePt₃ and Fe₃Pt) lay about as far below.", "r²SCAN can give a metal moments that are too large, or that the real one lacks, and can choose the wrong order."], "structure": {"cell": {"a": 3.815, "c": 11.431}, "sites": [["Co", "1a", 0, 0, 0], ["Ru", "2g", 0, 0, 0.3284], ["Ir", "1c", 0.5, 0.5, 0], ["Ir", "2e", 0, 0.5, 0.5], ["Ir", "2h", 0.5, 0.5, 0.3341], ["Ir", "4i", 0, 0.5, 0.1655]], "relaxed_in": "r²SCAN", "before_relaxation": {"source": "a calculated one from the Alexandria database", "space_group": "P4/mmm", "cell": {"a": 3.836, "c": 11.517}, "sites": [["Co", "1a", 0, 0, 0], ["Ru", "2g", 0, 0, 0.3283], ["Ir", "1c", 0.5, 0.5, 0], ["Ir", "2e", 0, 0.5, 0.5], ["Ir", "2h", 0.5, 0.5, 0.3335], ["Ir", "4i", 0, 0.5, 0.1645]]}}, "values": {"formation_energy_eV_per_atom": -0.026, "energy_above_hull_meV_per_atom": 9, "cohesive_energy_eV_per_atom": 6.81, "band_gap_eV": 0.0, "states_at_fermi_level_per_eV_per_atom": 0.71, "unenhanced_sommerfeld_coefficient_mJ_per_K2_per_mol_of_atoms": 1.67, "density_g_per_cm3": 19.87, "volume_Å3_per_atom": 13.87, "magnetic_order": "antiferromagnetic", "kind_of_order_is_decided_in_this_method": true, "net_moment_μB_per_formula_unit": 0.0, "formation_energy_with_spin_orbit_eV_per_atom": -0.034, "band_gap_with_spin_orbit_eV": 0.0, "states_at_fermi_level_with_spin_orbit_per_eV_per_atom": 0.71, "dimensions_of_bonding": 3, "is_polar": false, "nearest_neighbours_Å": {"Ru–Ir": 2.67, "Co–Ir": 2.69, "Ir–Ir": 2.69}, "neighbours": {"Co": "12 Ir (8 at 2.69 and 4 at 2.70 Å) [cuboctahedron]", "Ru": "12 Ir (4 at 2.67, 4 at 2.70 and 4 at 2.74 Å) [cuboctahedron]", "Ir1": "8 Ir at 2.69 Å and 4 Co at 2.70 Å [cuboctahedron]", "Ir2": "8 Ir (4 at 2.69 and 4 at 2.70 Å) and 4 Ru at 2.74 Å [cuboctahedron]", "Ir3": "8 Ir (4 at 2.69 and 4 at 2.71 Å) and 4 Ru at 2.70 Å [cuboctahedron]", "Ir4": "2 Ru at 2.67 Å, 2 Co at 2.69 Å and 8 Ir (2 at 2.69, 4 at 2.70 and 2 at 2.71 Å) [cuboctahedron]"}, "shortest_distances_of_other_pairs_Å": {"Co–Ru": 3.75, "Co–Co": 3.82, "Ru–Ru": 3.82}, "lowest_mixture_of_other_formulas": [{"formula": "RuIr5", "space_group": "Cmmm", "share_of_atoms": 0.875, "formation_energy_eV_per_atom": -0.038, "structure_is_from": "Alexandria"}, {"formula": "Co", "share_of_atoms": 0.083}, {"formula": "RuIr", "space_group": "Pmma", "share_of_atoms": 0.042, "formation_energy_eV_per_atom": -0.052, "structure_is_from": "our own calculations"}], "energy_above_that_mixture_meV_per_atom": 9}, "run_times": {"relaxation_and_ground_state": ["The learned potential PET-OMat, first guess at the structure, which DFT may not use (12 atoms): 10 s on 4 vCPUs (AMD EPYC).", "r²SCAN single point, 6 runs (12 atoms): from 20 s (243 k-points, light settings) to 44 s (256 k-points, spin-polarised, light settings) on 4 vCPUs (Intel Xeon), summing to 3.2 min.", "r²SCAN single point, 8 runs (spin-polarised): from 20 s (24 atoms, 100 k-points, light settings) to 99 s (24 atoms, 320 k-points) on 16 vCPUs (Intel Xeon), summing to 5.5 min.", "r²SCAN relaxation, 3 runs (spin-polarised): from 25 s (12 atoms, 256 k-points, 5 steps) to 74 s (24 atoms, 120 k-points, 4 steps) on 16 vCPUs (Intel Xeon), summing to 2.5 min.", "r²SCAN single point with band energies (24 atoms, 320 k-points, bands at 113 k-points, spin-polarised): 2.0 min on 16 vCPUs (Intel Xeon).", "r²SCAN single point with density of states (24 atoms, 60 k-points, 480-point k-mesh for the density of states, spin-polarised): 64 s on 16 vCPUs (Intel Xeon).", "r²SCAN+SOC single point with density of states (24 atoms, 60 k-points, 480-point k-mesh for the density of states): 5.6 min on 16 vCPUs (Intel Xeon).", "Together these used 4.7 vCPU-hours."]}}